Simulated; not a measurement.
{"formula": "BiNi9TeS8", "space_group": "P4/mmm", "property": "pair of antisites", "of": {"defect": "two of Bi, Ni and Te on each other's sites", "charge": 0}, "method": {"name": "r²SCAN supercell, relaxed in a fixed cell", "program": "dft", "known_error": "It wasn't checked against measurement; in our tests larger cells changed it by up to 0.52 eV, and may change it by more where the two atoms aren't neighbours or leave their sites."}, "notes": ["An element's sites are numbered in the order in which the structure lists them.", "The values leave out spin–orbit coupling."], "caution": "The crystal's structure or ground state is in some doubt; see the notes after the results.", "structure": {"cell": {"a": 7.277, "c": 5.411}, "sites": [["Bi", "1a", 0, 0, 0], ["Ni", "1b", 0, 0, 0.5], ["Ni", "8t", 0.1779, 0.5, 0.2506], ["Te", "1d", 0.5, 0.5, 0.5], ["S", "4j", 0.2711, 0.2711, 0], ["S", "4m", 0.3136, 0, 0.5]], "relaxed_in": "r²SCAN", "starting_structure": "a calculated one from the Materials Project"}, "values": {"energy_to_exchange_two_nearby_atoms_eV": null}, "ground_state": {"method": "r²SCAN", "program": "dft", "energy_above_hull_meV_per_atom": 42, "magnetic_order": "antiferromagnetic", "kind_of_order_is_decided_in_this_method": false}, "notes_on_the_results": {"notes": ["Its energy isn't settled. A pair that lies 4.02 eV above the cheapest fails a check. It changes the moments of atoms over 5.1 Å away by up to 0.4 μB, so the supercell has left the crystal's magnetic state. In a supercell of 76 atoms that repeats every 10.8 Å, the calculation gave 0.63 eV for the exchange of Bi–Te (5.81 Å). A lone swap's energy in this crystal may be very different, so nothing here counts as a value. A learned potential (PET-OMat) gave DFT its first guess. Ni2–Te (2.70 Å) doesn't count, since on relaxing one of the two atoms goes back to its own site.", "The remaining notes are on the crystal's structure and ground state.", "The magnetic order is undecided, since the lowest states are too close to rank with confidence. DFT often gives a metal weak moments that the real one lacks, so this one's may not be real."]}, "run_times": {"this_property": ["The learned potential PET-OMat, relaxations of a supercell with an antisite pair, 2 runs (76 atoms): 39 s (2 defect positions) and 62 s (5 defect positions) on 16 vCPUs.", "r²SCAN relaxation in a fixed cell, 6 runs (76 atoms, 3×3×3 k-mesh, spin-polarised): from 2.8 min (4 steps) to 10 min (5 steps) on 16 vCPUs, summing to 34 min.", "r²SCAN single point, 8 runs (spin-polarised): from 1.8 min (19 atoms, 640 k-points) to 9.9 min (76 atoms, 160 k-points) on 16 vCPUs, summing to 48 min.", "r²SCAN single point (19 atoms, 108 k-points, spin-polarised): 82 s on 4 vCPUs (Intel Xeon).", "Together these used 22 vCPU-hours.", "Its runs, timed or not, include those on the perfect crystal."]}}